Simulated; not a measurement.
{"series": "Ions by the loss of NH2 from SnCl(NH2)ₙ, in the gas", "what_changes": "the number of NH2 ligands, n", "about": "These values are gathered from the members' own records, and the series may have further members that aren't given here. A pair of members is compared in the methods that have both. The methods disagree on it if two put it in opposite orders, each by more than any stated margin, and it's otherwise too close to tell if one is within that margin. Signs are counted likewise. A percentage is null where the mean size is within the margin. Agreement between methods doesn't show that they're right.", "quantities": [{"quantity": "the threshold at 0 K of dissociative attachment, with the electron on what is lost, in eV", "methods_and_checks": ["A threshold is the least energy that an electron has to bring for the parts at rest, with no barrier or resonance calculated, and a negative one means that the step gives out energy. Single points in PySCF, in a triple-zeta basis with diffuse functions (quadruple zeta for CCSD(T)), on ωB97X-D3(BJ) structures, with a shared spin–orbit shift and, unless the value is vertical, zero-point energy. A member may never have been made. Each ion has the lowest form that any start reached. Other isomers weren't searched for, and may lie lower. Thresholds of attachment aren't checked against measurements."], "members": [{"member": "e⁻ + SnCl(NH2) → SnCl + NH2⁻", "ωB97M-V": 2.58, "PBE0-D3(BJ)": 2.63, "r²SCAN-D4": 2.61, "B2GP-PLYP-D3(BJ)": 2.61, "CCSD(T)": 2.56}, {"member": "e⁻ + SnCl(NH2)2 → SnCl(NH2) + NH2⁻", "ωB97M-V": 0.51, "PBE0-D3(BJ)": 0.67, "r²SCAN-D4": 0.7, "B2GP-PLYP-D3(BJ)": 0.46, "CCSD(T)": 0.43}, {"member": "e⁻ + SnCl(NH2)3 → SnCl(NH2)2 + NH2⁻", "ωB97M-V": 2.43, "PBE0-D3(BJ)": 2.4, "r²SCAN-D4": 2.24, "B2GP-PLYP-D3(BJ)": 2.4, "CCSD(T)": 2.44}], "agreement": {"margin": 0.05, "all methods": {"on_each_member's_sign": {"agree": 3, "disagree": 0}, "on_each_pair's_order": {"agree": 3, "disagree": 0}}, "PBE0-D3(BJ) against ωB97M-V": {"on_each_member's_sign": {"agree": 3, "disagree": 0}, "on_each_pair's_order": {"agree": 3, "disagree": 0}, "mean_difference": 0.06, "mean_absolute_difference_as_percent_of_the_mean_size": 4.3, "mean_absolute_difference_in_changes_between_members_as_percent_of_their_mean_size": 9.2}, "r²SCAN-D4 against ωB97M-V": {"on_each_member's_sign": {"agree": 3, "disagree": 0}, "on_each_pair's_order": {"agree": 3, "disagree": 0}, "mean_difference": 0.01, "mean_absolute_difference_as_percent_of_the_mean_size": 7.4, "mean_absolute_difference_in_changes_between_members_as_percent_of_their_mean_size": 18.4}, "B2GP-PLYP-D3(BJ) against ωB97M-V": {"on_each_member's_sign": {"agree": 3, "disagree": 0}, "on_each_pair's_order": {"agree": 3, "disagree": 0}, "mean_difference": -0.0167, "mean_absolute_difference_as_percent_of_the_mean_size": 2.0, "mean_absolute_difference_in_changes_between_members_as_percent_of_their_mean_size": 3.9}, "CCSD(T) against ωB97M-V": {"on_each_member's_sign": {"agree": 3, "disagree": 0}, "on_each_pair's_order": {"agree": 3, "disagree": 0}, "mean_difference": -0.03, "mean_absolute_difference_as_percent_of_the_mean_size": 2.0, "mean_absolute_difference_in_changes_between_members_as_percent_of_their_mean_size": 4.3}}}, {"quantity": "the threshold at 0 K of dissociative ionisation, in eV", "methods_and_checks": ["A threshold is the least energy that an electron has to bring for the parts at rest, with no barrier or resonance calculated, and a negative one means that the step gives out energy. Single points in PySCF, in a triple-zeta basis with diffuse functions (quadruple zeta for CCSD(T)), on ωB97X-D3(BJ) structures, with a shared spin–orbit shift and, unless the value is vertical, zero-point energy. A member may never have been made. Each ion has the lowest form that any start reached. Other isomers weren't searched for, and may lie lower. The check that follows covers only the members that are marked as within it. On 16 measured thresholds of dissociative ionisation (of halomethanes, three hydrides and three carbonyls), ωB97M-V is off by a mean of 0.25 eV (2.1%), which passes the limit of 3% that was set beforehand, as do its trends."], "members": [{"member": "e⁻ + SnCl(NH2) → SnCl⁺ + NH2 + 2 e⁻", "ωB97M-V": 10.4, "PBE0-D3(BJ)": 10.36, "r²SCAN-D4": 10.39, "B2GP-PLYP-D3(BJ)": 10.38, "CCSD(T)": 10.44}, {"member": "e⁻ + SnCl(NH2)2 → SnCl(NH2)⁺ + NH2 + 2 e⁻", "ωB97M-V": 10.21, "PBE0-D3(BJ)": 10.16, "r²SCAN-D4": 10.17, "B2GP-PLYP-D3(BJ)": 10.11, "CCSD(T)": 10.25}, {"member": "e⁻ + SnCl(NH2)3 → SnCl(NH2)2⁺ + NH2 + 2 e⁻", "ωB97M-V": 10.37, "PBE0-D3(BJ)": 10.26, "r²SCAN-D4": 10.24, "B2GP-PLYP-D3(BJ)": 10.33, "CCSD(T)": 10.44}], "agreement": {"margin": 0.05, "all methods": {"on_each_member's_sign": {"agree": 3, "disagree": 0}, "on_each_pair's_order": {"agree": 2, "disagree": 0, "too_close_to_tell": 1}}, "PBE0-D3(BJ) against ωB97M-V": {"on_each_member's_sign": {"agree": 3, "disagree": 0}, "on_each_pair's_order": {"agree": 2, "disagree": 0, "too_close_to_tell": 1}, "mean_difference": -0.0667, "mean_absolute_difference_as_percent_of_the_mean_size": 0.6, "mean_absolute_difference_in_changes_between_members_as_percent_of_their_mean_size": 36.8}, "r²SCAN-D4 against ωB97M-V": {"on_each_member's_sign": {"agree": 3, "disagree": 0}, "on_each_pair's_order": {"agree": 2, "disagree": 0, "too_close_to_tell": 1}, "mean_difference": -0.06, "mean_absolute_difference_as_percent_of_the_mean_size": 0.6, "mean_absolute_difference_in_changes_between_members_as_percent_of_their_mean_size": 63.2}, "B2GP-PLYP-D3(BJ) against ωB97M-V": {"on_each_member's_sign": {"agree": 3, "disagree": 0}, "on_each_pair's_order": {"agree": 2, "disagree": 0, "too_close_to_tell": 1}, "mean_difference": -0.0533, "mean_absolute_difference_as_percent_of_the_mean_size": 0.5, "mean_absolute_difference_in_changes_between_members_as_percent_of_their_mean_size": 42.1}, "CCSD(T) against ωB97M-V": {"on_each_member's_sign": {"agree": 3, "disagree": 0}, "on_each_pair's_order": {"agree": 2, "disagree": 0, "too_close_to_tell": 1}, "mean_difference": 0.05, "mean_absolute_difference_as_percent_of_the_mean_size": 0.5, "mean_absolute_difference_in_changes_between_members_as_percent_of_their_mean_size": 15.8}}}, {"quantity": "the threshold at 0 K of dissociative attachment, with the electron on what remains, in eV", "methods_and_checks": ["A threshold is the least energy that an electron has to bring for the parts at rest, with no barrier or resonance calculated, and a negative one means that the step gives out energy. Single points in PySCF, in a triple-zeta basis with diffuse functions (quadruple zeta for CCSD(T)), on ωB97X-D3(BJ) structures, with a shared spin–orbit shift and, unless the value is vertical, zero-point energy. A member may never have been made. Each ion has the lowest form that any start reached. Other isomers weren't searched for, and may lie lower. Thresholds of attachment aren't checked against measurements."], "members": [{"member": "e⁻ + SnCl(NH2) → SnCl⁻ + NH2", "ωB97M-V": 1.94, "PBE0-D3(BJ)": 1.79, "r²SCAN-D4": 1.7, "B2GP-PLYP-D3(BJ)": 1.95, "CCSD(T)": 1.91}, {"member": "e⁻ + SnCl(NH2)2 → SnCl(NH2)⁻ + NH2", "ωB97M-V": 0.33, "PBE0-D3(BJ)": 0.34, "r²SCAN-D4": 0.32, "B2GP-PLYP-D3(BJ)": 0.3, "CCSD(T)": 0.31}, {"member": "e⁻ + SnCl(NH2)3 → SnCl(NH2)2⁻ + NH2", "ωB97M-V": 0.32, "PBE0-D3(BJ)": 0.31, "r²SCAN-D4": 0.18, "B2GP-PLYP-D3(BJ)": 0.27, "CCSD(T)": 0.34}], "agreement": {"margin": 0.05, "all methods": {"on_each_member's_sign": {"agree": 3, "disagree": 0}, "on_each_pair's_order": {"agree": 2, "disagree": 0, "too_close_to_tell": 1}}, "PBE0-D3(BJ) against ωB97M-V": {"on_each_member's_sign": {"agree": 3, "disagree": 0}, "on_each_pair's_order": {"agree": 2, "disagree": 0, "too_close_to_tell": 1}, "mean_difference": -0.05, "mean_absolute_difference_as_percent_of_the_mean_size": 6.6, "mean_absolute_difference_in_changes_between_members_as_percent_of_their_mean_size": 9.9}, "r²SCAN-D4 against ωB97M-V": {"on_each_member's_sign": {"agree": 3, "disagree": 0}, "on_each_pair's_order": {"agree": 2, "disagree": 0, "too_close_to_tell": 1}, "mean_difference": -0.13, "mean_absolute_difference_as_percent_of_the_mean_size": 15.1, "mean_absolute_difference_in_changes_between_members_as_percent_of_their_mean_size": 14.2}, "B2GP-PLYP-D3(BJ) against ωB97M-V": {"on_each_member's_sign": {"agree": 3, "disagree": 0}, "on_each_pair's_order": {"agree": 2, "disagree": 0, "too_close_to_tell": 1}, "mean_difference": -0.0233, "mean_absolute_difference_as_percent_of_the_mean_size": 3.5, "mean_absolute_difference_in_changes_between_members_as_percent_of_their_mean_size": 3.7}, "CCSD(T) against ωB97M-V": {"on_each_member's_sign": {"agree": 3, "disagree": 0}, "on_each_pair's_order": {"agree": 2, "disagree": 0, "too_close_to_tell": 1}, "mean_difference": -0.01, "mean_absolute_difference_as_percent_of_the_mean_size": 2.7, "mean_absolute_difference_in_changes_between_members_as_percent_of_their_mean_size": 3.1}}}]}